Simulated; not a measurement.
{"formula": "C2H6PONSCl2", "space_group": "P-1", "property": "refractive index and optical absorption", "method": {"name": "r²SCAN+rVV10 by independent particles, moved to HSE06's gap, without excitons, local fields, phonons or spin–orbit coupling", "program": "dft", "known_error": "In our tests on three crystals of molecules or rare-gas atoms the refractive index was 6 to 9% too high, partly because their relaxed cells are denser than the measured ones."}, "notes": ["Local fields, which are strong in a molecule or a molecular ion, would lower the index most along its bonds, and can halve the birefringence, though they hardly changed a carbonate's.", "The onsets rest on HSE06's gap, which is too narrow in such crystals, and leave out excitons, which lower a real edge and so take back much of that error, or reverse it. In our two tests, that gap lay 0.3 and 0.4 eV above the measured edge of absorption.", "Coordinates of k are in the reciprocal axes of the conventional cell.", "The remaining notes are on the crystal's structure and ground state.", "In a crystal of molecules, the gap in r²SCAN+rVV10 was typically 35 to 45% narrower than by G₀W₀ in our tests."], "values": {"refractive_index_at_long_wavelengths": 1.76, "electronic_permittivity": 3.08, "refractive_index_at_589_nm": 1.79, "refractive_index_at_589_nm_by_polarisation": {"at 3° from b": 1.73, "at 35° from c": 1.8, "at 41° from a": 1.83}, "birefringence_at_long_wavelengths": 0.098, "birefringence_at_589_nm": 0.11, "abbe_number": 35, "onset_of_direct_absorption_at_1_per_μm_eV": 5.34, "onset_above_band_gap_eV": 0.19, "onset_of_direct_absorption_at_10_per_μm_eV": 5.38, "direct_absorption_at_589_nm_per_μm": 0, "efficiency_of_an_ideal_solar_cell_0.5_μm_thick_by_direct_absorption_percent": 0.0}, "structure": {"cell": {"a": 5.944, "b": 7.624, "c": 8.575, "alpha": 71.23, "beta": 79.55, "gamma": 78.34}, "sites": [["C", "2i", 0.1265, 0.2315, 0.4769], ["C", "2i", 0.2777, 0.0051, 0.7767], ["H", "2i", 0.0487, 0.7569, 0.4578], ["H", "2i", 0.1012, 0.0266, 0.8375], ["H", "2i", 0.1485, 0.3592, 0.3754], ["H", "2i", 0.172, 0.1082, 0.4328], ["H", "2i", 0.3079, 0.8886, 0.724], ["H", "2i", 0.4021, 0.9833, 0.8625], ["P", "2i", 0.3283, 0.4515, 0.8144], ["O", "2i", 0.4389, 0.8197, 0.4701], ["N", "2i", 0.2542, 0.386, 0.6718], ["S", "2i", 0.3266, 0.2088, 0.6122], ["Cl", "2i", 0.1936, 0.2642, 0.0443], ["Cl", "2i", 0.3158, 0.6702, 0.1689]], "relaxed_in": "r²SCAN+rVV10", "starting_structure": "a measured one from the Crystallography Open Database"}, "ground_state": {"method": "r²SCAN+rVV10", "program": "dft", "energy_above_hull_meV_per_atom": 305, "magnetic_order": "none"}, "notes_on_the_results": {"notes": ["Every transition is moved up by 0.89 eV, which makes the least direct gap 5.34 eV, as in HSE06. The band gap in HSE06 is 5.15 eV, and without phonons nothing is absorbed between the two.", "The transition across r²SCAN+rVV10's least direct gap, at the zone-boundary point k = (0.5, 0, 0), is weak: its Kane energy 2|p|²/m is 0.51 eV, as a mean over polarisations. The first transition at that point whose mean Kane energy is 1 eV or more lies 0.44 eV higher. But absorption is strong just above that gap, so the transition across the least direct gap doesn't describe the edge.", "Some polarisation reaches 1 per μm at 5.34 eV, and at 5.47 eV all of them do, a spread of 0.13 eV. The first polarisation lies at 43° from c and the last at 21° from b, 87° apart.", "Up to 12 eV, the mean ε₂, smoothed by 0.1 eV, has peaks of 3.0 at 5.7 eV, 1.8 at 6.6 eV, 2.6 at 8.6 eV and 5.5 at 9.9 eV."]}, "run_times": {"this_property": ["HSE06 single point with band energies (28 atoms, 18 k-points, bands at 8 k-points): 26 s on 16 vCPUs (Intel Xeon).", "r²SCAN+rVV10 single point with independent-particle optics (28 atoms, 60 k-points, 129 bands, k·p interpolation between the k-points): 21 s on 16 vCPUs (Intel Xeon).", "r²SCAN+rVV10 single point with independent-particle optics (28 atoms, 60 k-points, 1 k-point for the optics, 47 empty bands): 19 s on 16 vCPUs (Intel Xeon).", "Together these used 18 vCPU-minutes."]}}